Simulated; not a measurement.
{"formula": "C28H18Cl6", "space_group": "P-1", "property": "refractive index and optical absorption", "method": {"name": "r²SCAN+rVV10 by independent particles, moved to HSE06's gap, without excitons, local fields, phonons or spin–orbit coupling", "program": "dft", "known_error": "In our tests on three crystals of molecules or rare-gas atoms the refractive index was 6 to 9% too high, partly because their relaxed cells are denser than the measured ones."}, "notes": ["Local fields, which are strong in a molecule or a molecular ion, would lower the index most along its bonds, and can halve the birefringence.", "The onsets rest on HSE06's gap, which is too narrow in such crystals, and leave out excitons, which lower a real edge and so take back much of that error, or reverse it. In our two tests, that gap lay 0.3 and 0.4 eV above the measured edge of absorption.", "Coordinates of k are in the reciprocal axes of the conventional cell.", "The remaining notes are on the crystal's structure and ground state.", "In a crystal of molecules, the gap in r²SCAN+rVV10 was typically 35 to 45% narrower than by G₀W₀ in our tests."], "values": {"refractive_index_at_long_wavelengths": 1.81, "electronic_permittivity": 3.29, "refractive_index_at_589_nm": 1.86, "refractive_index_at_589_nm_by_polarisation": {"at 33° from c": 1.75, "at 18° from a": 1.86, "at 50° from b": 1.96}, "birefringence_at_long_wavelengths": 0.187, "birefringence_at_589_nm": 0.211, "abbe_number": 24, "onset_of_direct_absorption_at_1_per_μm_eV": 4.58, "onset_above_band_gap_eV": 0.02, "onset_of_direct_absorption_at_10_per_μm_eV": 4.81, "direct_absorption_at_589_nm_per_μm": 0, "efficiency_of_an_ideal_solar_cell_0.5_μm_thick_by_direct_absorption_percent": 0.0}, "structure": {"cell": {"a": 7.666, "b": 9.055, "c": 10.222, "alpha": 66.94, "beta": 88.4, "gamma": 66.82}, "sites": [["C", "2i", -0.0006, 0.3555, 0.4244], ["C", "2i", 0.0322, 0.2068, 0.5505], ["C", "2i", 0.0678, 0.5123, 0.1797], ["C", "2i", 0.0749, 0.4892, 0.0408], ["C", "2i", 0.0995, 0.3439, 0.3103], ["C", "2i", 0.1685, 0.7638, 0.092], ["C", "2i", 0.169, 0.0446, 0.5622], ["C", "2i", 0.1996, 0.5958, 0.1947], ["C", "2i", 0.2324, 0.1788, 0.3236], ["C", "2i", 0.2677, 0.0289, 0.4492], ["C", "2i", 0.2849, 0.8454, 0.1006], ["C", "2i", 0.3512, 0.5102, 0.3068], ["C", "2i", 0.4351, 0.7566, 0.2139], ["C", "2i", 0.4699, 0.5895, 0.3167], ["H", "2i", 0.0454, 0.7834, 0.3608], ["H", "2i", 0.0541, 0.8307, 0.0017], ["H", "2i", 0.0788, 0.3929, 0.828], ["H", "2i", 0.1039, 0.5164, 0.5847], ["H", "2i", 0.2632, 0.974, 0.0192], ["H", "2i", 0.3127, 0.1654, 0.2369], ["H", "2i", 0.3728, 0.9013, 0.4593], ["H", "2i", 0.3793, 0.3791, 0.3869], ["H", "2i", 0.4099, 0.4797, 0.5976], ["Cl", "2i", 0.2209, 0.8587, 0.7219], ["Cl", "2i", 0.2991, 0.427, 0.9854], ["Cl", "2i", 0.4138, 0.146, 0.7745]], "relaxed_in": "r²SCAN+rVV10", "starting_structure": "a measured one from the Crystallography Open Database"}, "ground_state": {"method": "r²SCAN+rVV10", "program": "dft", "energy_above_hull_meV_per_atom": 193, "magnetic_order": "none"}, "notes_on_the_results": {"notes": ["Every transition is moved up by 0.82 eV, which makes the least direct gap 4.57 eV, as in HSE06. The band gap in HSE06 is 4.55 eV, and without phonons nothing is absorbed between the two.", "The transition across r²SCAN+rVV10's least direct gap, at the zone-boundary point k = (0.5, 0, 0), is weak: its Kane energy 2|p|²/m is 0.37 eV, as a mean over polarisations. The first transition at that point whose mean Kane energy is 1 eV or more lies 0.60 eV higher.", "Some polarisation reaches 1 per μm at 4.57 eV, and at 4.72 eV all of them do, a spread of 0.15 eV. The first polarisation lies at 55° from a and the last at 33° from a, 87° apart.", "Up to 12 eV, the mean ε₂, smoothed by 0.1 eV, has peaks of 5.5 at 6.0 eV and 3.0 at 10.1 eV."]}, "run_times": {"this_property": ["HSE06 single point with band energies (52 atoms, 12 k-points, bands at 6 k-points): 29 s on 16 vCPUs (Intel Xeon).", "r²SCAN+rVV10 single point with independent-particle optics (52 atoms, 36 k-points, 222 bands, k·p interpolation between the k-points): 48 s on 16 vCPUs (Intel Xeon).", "r²SCAN+rVV10 single point with independent-particle optics (52 atoms, 36 k-points, 1 k-point for the optics, 83 empty bands): 31 s on 16 vCPUs (Intel Xeon).", "Together these used 29 vCPU-minutes."]}}